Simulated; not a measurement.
{"formula": "Ba2GaGeN", "space_group": "P2_1/m", "property": "point defect", "of": {"defect": "Ge vacancy"}, "method": {"name": "r²SCAN+rVV10 supercell at one k-point, searched from several starting structures in PBEsol, corrected for its size, and set against HSE06's band edges", "program": "VASP 6.6.1, with our DFT code for the band edges and the permittivity, and pydefect 0.10.1 for the correction", "known_error": "Seven anion vacancies' levels were 0.6 eV from measured ones on average; formation energies were 0.5 eV off for Schottky and Frenkel pairs, nearly all in halides, and a like calculation of neutral oxygen vacancies was 0.8 eV off; those tests had no host whose gap r²SCAN closes."}, "notes": ["N₂ is taken as no richer than at 1000 K and 1 bar, and all else is at 0 K."], "caution": "Some of these results are doubtful; see the notes after them.", "structure": {"cell": {"a": 7.246, "b": 4.184, "c": 9.265, "beta": 108.86}, "sites": [["Ba", "2e", 0.1887, 0.25, 0.3819], ["Ba", "2e", 0.2033, 0.25, 0.9609], ["Ga", "2e", 0.5398, 0.25, 0.754], ["Ge", "2e", 0.6575, 0.25, 0.297], ["N", "2e", 0.8146, 0.25, 0.8281]], "relaxed_in": "r²SCAN+rVV10", "starting_structure": "a measured one from the Crystallography Open Database"}, "values": {"host_band_gap_eV": 0.38, "stable_charges": [2, 1, 0], "further_charges_may_be_stable": true, "transition_levels": [{"charges": "+2/+1", "above_valence_band_eV": 0.34, "below_conduction_band_eV": 0.04, "kind": "shallow donor"}, {"charges": "+1/0", "above_valence_band_eV": 0.37, "below_conduction_band_eV": 0.01, "kind": "shallow donor"}], "formation_energy_with_fermi_level_at_valence_band_top_eV": {"+3": 0.97, "+2": 0.37, "+1": 0.71, "0": 1.08}, "formation_energy_with_fermi_level_in_mid_gap_eV": 0.75, "growth_for_these_energies": {"favours_the_defect": "most", "chemical_potentials_from_elements_at_0_K_eV": {"Ge": -1.29}, "in_equilibrium_with": ["solid Ba₃Ga₂N₄ from the Materials Project", "solid Ba₁₂N₇ from our own calculations", "solid Ba₆Ga₅N from the Materials Project"]}, "opposite_growth": {"chemical_potentials_from_elements_at_0_K_eV": {"Ge": -0.56}, "in_equilibrium_with": ["N₂ gas at 1000 K and 1 bar", "solid BaGe from the Materials Project", "solid BaGaGe from the Materials Project"], "adds_to_formation_energy_eV": 0.72}}, "ground_state": {"method": "r²SCAN+rVV10", "program": "our DFT code", "energy_above_hull_meV_per_atom": 0, "magnetic_order": "none"}, "notes_on_the_results": {"notes": ["Charges from +4 to +2 were calculated, in a supercell of 50 atoms whose images lie 10.6 Å apart. There, at one mean-value k-point, away from Γ, VASP relaxed six defect structures with PBEsol, and then, with r²SCAN+rVV10, the best at each charge that the defect held. A relaxation stops, often at its first step in the second functional, once it is predicted to gain under 4 meV more in the first or 8 meV in the second, and that gain is counted. One that runs out of steps may have up to 50 meV left. The size correction (after Kumagai and Oba) uses a static permittivity of 16 to 39 by axis, from our DFT code's perturbation theory with r²SCAN. That functional gives this crystal a direct gap of only 0.51 eV, so the permittivity is a rough one, from a coarse k-mesh that avoids the points of high symmetry.", "Aligned by the mean electrostatic potential, HSE06's valence-band top lies 0.18 eV below r²SCAN+rVV10's, and its conduction-band bottom 0.17 eV above r²SCAN+rVV10's, whose gap is 0.03 eV with the supercell's settings. Since its bands meet or nearly do, r²SCAN+rVV10's edges needn't be the same states as HSE06's, so whatever rests on them is rough. Unless it is said below, a deep level stays put while those edges move, so its depth changes by that edge's shift.", "The level (+2/+1) is shallow: no supercell had that charge, and a hydrogen-like model with a calculated band mass of 0.46 free-electron masses binds it by roughly 0.039 eV. The level (+1/0) is shallow: no supercell had that charge, and a hydrogen-like model with a calculated band mass of 0.46 free-electron masses binds it by under 0.01 eV.", "At a charge of +2, its 2 nearest Ga (at first 2.49 Å away) move about 0.05 Å outwards.", "No run was made at a charge of +1 and 0, so a deeper state there isn't ruled out. No run was made at a negative charge, since the search stops where PBEsol shows no level of the defect's own for more electrons, so such a state isn't ruled out.", "At a charge of +3, where it isn't stable, the last carriers may be the band's own, which only so small a cell holds near the defect.", "The remaining notes are on the crystal's structure and ground state.", "In r²SCAN+rVV10, a gap as narrow as this crystal's is often half the real one, or less."]}, "run_times": {"this_property": ["Our DFT code, r²SCAN single point, 2 runs (10 atoms): 8 s (36 k-points) and 14 s (144 k-points) on 4 vCPUs (AMD EPYC).", "Our DFT code, r²SCAN single point with band energies (10 atoms, 96 k-points, bands at 160 k-points): 14 s on 16 vCPUs (AMD EPYC).", "Our DFT code, r²SCAN single point with band energies, 2 runs (10 atoms, 96 k-points): 13 s (bands at 15 k-points) and 14 s (bands at 22 k-points) on 4 vCPUs (AMD EPYC).", "Our DFT code, HSE06 single point with band energies, 4 runs (10 atoms, 70 k-points): from 3.0 min (bands at 2 k-points) to 6.0 min (bands at 14 k-points) on 16 vCPUs (AMD EPYC), summing to 18 min.", "Our DFT code, r²SCAN single point with band energies (10 atoms, 72 k-points, bands at 4 k-points): 13 s on 4 vCPUs (AMD EPYC).", "Our DFT code, r²SCAN DFPT permittivity and Born charges with their ground state (10 atoms, 36 k-points): 2.1 min on 16 vCPUs (AMD EPYC).", "Our DFT code, r²SCAN DFPT Γ-point phonons with their ground state (10 atoms, 36 k-points): 7.4 min on 16 vCPUs (AMD EPYC).", "pydefect, finite-size charge corrections, 8 runs: 2 to 4 s each on 4 vCPUs (AMD EPYC), summing to 18 s.", "Its runs, timed or not, include those on the perfect crystal, and any on an element, but not those behind its hull of competing phases."]}}